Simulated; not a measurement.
{"step": "Cu(acac)* + H* → Cu* + Hacac*", "abbreviations": {"Hacac": "acetylacetone (enol), C5H8O2", "acac": "acetylacetonate, C5H7O2"}, "face": "θ-CuAl₂(001)", "about": "Part of a network of reactions for the thermal atomic layer deposition of CuAl2 on itself. The slab was cut from the crystal at rev-vdW-DF2's lattice (a = 6.044, c = 4.870 Å), and is 7.1 Å thick, with its lowest 55% of atoms held and Al outermost. In rev-vdW-DF2 it had the lowest surface energy of 29 endings of 9 low-index faces that aren't polar, each in its smallest cell, at chemical potentials midway between those of the film's equilibria with its two neighbouring solids. In rev-vdW-DF2's tests of this slab with Cl, CO and an adatom, a finer k-mesh than the energies' moved an energy of adsorption by up to 0.07 eV (5.8%), a wider cell (where the site was the same) by 0.02 eV (1.8%), and more held layers by 0.10 eV (8.0%), where the percentages are of those energies' mean size. The film is taken to be this form of the crystal, though it may grow in another, or be amorphous.", "method": "Plane-wave PAW DFT in our DFT code. rev-vdW-DF2 made the structures and vibrations, from starts that learned potentials proposed, and r²SCAN+rVV10, optB88-vdW and RPBE are single points on those structures. optB88-vdW is close kin to rev-vdW-DF2, so their agreement shows little, and RPBE has no dispersion, so it binds large fragments too weakly. A star marks what is adsorbed. Each fragment is alone in its cell on a clean face, where a film that grows is crowded and rough. Energies are electronic, with no zero-point energy unless they say so. The slab is Al64Cu24, with its lowest 48 atoms held, in a cell of 1.46 nm² by 25 Å, with a dipole correction. Its k-mesh is 3×3 for structures and 3×3 for energies, which are extrapolated from a Gaussian smearing of 0.2 eV. Each energy had a search for lower electronic states. rev-vdW-DF2's also tested for a magnet, and the other methods have spin only where it found one. Wavenumbers are with the slab held still, so by the reduced mass the stretch of a bond to one of its atoms is too low, by up to about half where that atom is much the lighter. Reactants and products are each at their lowest found, and apart, from runs that aren't among those timed here. Atoms count as bonded within 1.22 times the sum of their covalent radii plus 0.1 Å, and hollows of different stacking aren't told apart.", "search": "The learned potential PET-MAD began 32 scans, and refined the lowest, which it also tried at 24 other places. Another learned potential climbed from 32 copies of the lowest tops. DFT tried 3 of the lowest paths, and a lower one may exist. Moves between sites and conformers are taken to be faster than the step. One calculator jumped between all these structures, which is the likely cause of any warning on its trajectory's energy.", "known_errors": ["Against 15 barriers of small molecules on Ru, Rh, Ir and NiAl, derived from measurements (three are those of functionals that match molecular beams, one of them RPBE), the mean absolute error was 0.41 eV (46% of the mean size) in rev-vdW-DF2, 0.50 (55%) in r²SCAN+rVV10, 0.35 (39%) in optB88-vdW and 0.16 (18%) in RPBE. On average rev-vdW-DF2 put the 7 from the gas 0.56 eV (77%) too low, the 5 splittings on the surface 0.29 eV (31%) too low and the 3 recombinations 0.28 eV (22%) too high. In rev-vdW-DF2, 29 differences between them of over 0.2 eV (0.87 on average) were 58% off, and 86% had the right sign. So rev-vdW-DF2 missed our pass mark (0.2 eV and 25%, with differences under 50% off and 85% right in sign). RPBE met it. Trends between faces are barely tested. No measured case had a halogen, a precursor or a large ligand, or was on Mo or a silicide.", "In all 26 whole reactions that were checked against tabulated enthalpies (of metal halides, carbonyls and RuO₄), all four methods put the way from the gaseous precursor to the film too far uphill, by a mean 1.6 to 1.9 eV a molecule (47% to 57% of the mean size). Their spread doesn't show this error, and how it's shared among the steps is unknown.", "A random 162 steps were searched again on PET-MAD alone, about three times as hard and from another seed. In rev-vdW-DF2 its top was over 0.1 eV lower (about 14% of a typical barrier) in 24, and that much higher in 11. Only 10 of the lower ones were converged saddles that lead to the products, and those were at most 0.5 eV lower.", "As a test of the program alone, VASP made r²SCAN+rVV10 single points on the same structures for 1099 steps of smaller fragments without spin. Its barriers differed from our DFT code's by a mean 0.004 eV (0.6% of their mean size), and by at most 0.03."], "outcome": "The top is a saddle that was converged on DFT's forces, with a negative curvature along its mode. DFT relaxations from its two sides gave the structures before and after it. Those could stop at 0.05 eV/Å, so either may be a shelf and no true minimum.", "top_above_the_reactants_eV": {"rev-vdW-DF2": 1.28, "r²SCAN+rVV10": 1.24, "optB88-vdW": 1.52, "RPBE": 1.33, "range": "0.28 eV, 21% of their mean size (0.28 eV without RPBE)"}, "reaction_energy_eV": {"rev-vdW-DF2": 0.58, "r²SCAN+rVV10": 0.52, "optB88-vdW": 0.79, "RPBE": 0.51, "range": "0.28 eV, 47% of their mean size (0.27 eV without RPBE)", "signs": "agree"}, "rates": {"about": "By transition-state theory, at kT/h over the highest in free energy of the top and the two sides, with no tunnelling, diffusion or count of equivalent paths. Where two fragments meet, a constant is per site, and is to be multiplied by both coverages. The adsorbate's atoms vibrate harmonically on a rigid slab, with imaginary modes and those under 50 cm⁻¹ raised to that, which understates the entropy of what is loosely bound.", "°C": [200, 300, 400], "forward": {"rev-vdW-DF2_zero_point_change_to_the_top_eV": -0.05, "rev-vdW-DF2_prefactor_over_the_top_at_300_°C_per_s": "1.2e+13", "log10_rate_constant_per_s": {"rev-vdW-DF2": [-0.1, 2.3, 3.9], "r²SCAN+rVV10": [0.3, 2.6, 4.2], "optB88-vdW": [-2.6, 0.2, 2.1], "RPBE": [-0.6, 1.8, 3.5], "range": [2.9, 2.4, 2.1], "range_without_RPBE": [2.9, 2.4, 2.1]}}, "backward": {"rev-vdW-DF2_zero_point_change_to_the_top_eV": -0.19, "rev-vdW-DF2_prefactor_over_the_top_at_300_°C_per_s": "1.5e+13", "log10_rate_constant_per_s": {"rev-vdW-DF2": [7.7, 8.7, 9.5], "r²SCAN+rVV10": [7.4, 8.5, 9.3], "optB88-vdW": [7.5, 8.5, 9.3], "RPBE": [6.4, 7.6, 8.5], "range": [1.3, 1.1, 1.0], "range_without_RPBE": [0.3, 0.2, 0.2]}}}, "in_rev-vdW-DF2": {"apart": {"Cu(acac)*": "Cu to 3 Al; O to 1 Al; C to 1 Al; O to 2 Al", "H*": "H to 1 Al", "Cu*": "Cu to 4 Al and 2 Cu", "Hacac*": "O to 1 Al (×2); C to 1 Al"}, "along_the_path": {"before": {"eV_against_the_top_on_the_structures_mesh": -1.12, "parting_Cu1–O7_Å": 2.09, "forming_O7–H16_Å": 2.56, "bonded": "Cu to 4 Al and 1 Cu; O to 1 Al; C to 1 Al; O to 2 Al; H to 2 Al"}, "top": {"eV_against_the_top_on_the_structures_mesh": 0.0, "parting_Cu1–O7_Å": 2.64, "forming_O7–H16_Å": 1.27, "bonded": "Cu to 4 Al and 1 Cu; O to 1 Al; C to 1 Al; O to 2 Al"}, "after": {"eV_against_the_top_on_the_structures_mesh": -0.22, "parting_Cu1–O7_Å": 2.85, "forming_O7–H16_Å": 1.0, "bonded": "Cu to 4 Al and 1 Cu; O to 1 Al; C to 1 Al; O to 2 Al"}}, "at_the_top": {"bonds_to_the_slab_Å": {"Cu1–Cu(s)": [2.38], "Cu1–Al(s)": [2.39, 2.54, 2.63, 2.79], "O7–Al(s)": [1.92], "C10–Al(s)": [2.09], "O15–Al(s)": [1.86, 1.89]}, "own_bonds_Å": {"C2–C6": 1.49, "C6–O7": 1.39, "C6–C8": 1.34, "C8–C10": 1.48, "C10–C11": 1.52, "C10–O15": 1.52}, "bader_charge_e": -3.19, "bader_charges_e": {"Cu1": -0.7, "C2": 0.04, "C6": 0.42, "O7": -1.24, "C8": -0.04, "C10": -0.18, "C11": 0.02, "O15": -1.43}, "work_function_eV": {"clean": 4.06, "with_it": 3.76}, "d_band_centre_of_the_bonded_atoms_when_clean_eV": -3.8, "largest_move_of_a_slab_atom_Å": 0.32, "wavenumbers_cm-1": "1247i 62 90 105 123 147 164 179 188 226 235 241 257 287 341 406 470 487 526 575 661 689 744 797 857 921 986 1011 1019 1054 1099 1148 1183 1289 1346 1363 1414 1418 1424 1431 1651 2903 2913 2961 2965 2998 3037 3064", "structure_Å": "Cu1 0.00 0.00 1.30; C2 1.93 -3.47 3.80; H3 1.11 -2.99 4.36; H4 2.66 -3.86 4.51; H5 1.48 -4.31 3.25; C6 2.56 -2.50 2.86; O7 1.66 -1.95 1.95; C8 3.86 -2.15 2.83; H9 4.50 -2.62 3.58; C10 4.58 -1.21 1.94; C11 5.53 -0.35 2.75; H12 6.25 -1.00 3.29; H13 4.98 0.26 3.49; H14 6.13 0.32 2.12; O15 3.62 -0.27 1.23; H16 0.89 -2.79 1.38; Cu(s) 0.39 -0.26 -1.03; Al(s) 1.21 1.90 0.13; Al(s) 2.29 -1.23 0.29; Al(s) -1.95 0.74 0.13; Al(s) -0.82 -2.21 0.14; Al(s) 5.37 -2.21 0.29; Al(s) 4.38 0.84 -0.04"}}, "doubts": ["Some of these results are doubtful; see the notes after them."], "notes_on_the_results": {"doubts": ["Cu(acac)* moves distant atoms of the slab by up to 0.51 Å, so its energy may include a change of the face itself.", "Cu* moves distant atoms of the slab by up to 0.63 Å, so its energy may include a change of the face itself."]}, "run_times": ["a search for a fragment's poses with the learned potential PET-MAD (103 atoms): 815 s on 16 vCPUs (AMD EPYC).", "a search for a step's saddles with the learned potential PET-MAD (104 atoms): 2,007 s on 16 vCPUs (AMD EPYC).", "rev-vdW-DF2 search for a saddle and its ends in our DFT code, with the learned potential PET-MAD choosing the steps, 2 runs (104 atoms): 470 to 932 s each on 32 vCPUs (AMD EPYC).", "rev-vdW-DF2 relaxation of a slab in our DFT code (88 atoms): 45 s on 16 vCPUs (AMD EPYC).", "rev-vdW-DF2 single point on a slab in our DFT code, with a search for lower electronic states, 3 runs (88 to 104 atoms): 29 to 395 s each on 16 vCPUs (AMD EPYC).", "r²SCAN+rVV10 single point on a slab in our DFT code, with a search for lower electronic states, 2 runs (88 to 104 atoms): 112 to 181 s each on 16 vCPUs (AMD EPYC).", "optB88-vdW single point on a slab in our DFT code, with a search for lower electronic states, 2 runs (88 to 104 atoms): 32 to 83 s each on 16 vCPUs (AMD EPYC).", "RPBE single point on a slab in our DFT code, with a search for lower electronic states, 2 runs (88 to 104 atoms): 34 to 71 s each on 16 vCPUs (AMD EPYC).", "searches for saddles and their ends with a learned potential, and not DFT (104 atoms): 36 s on one shared H100.", "rev-vdW-DF2 force constants of an adsorbate by finite differences in our DFT code, 3 runs (104 atoms): 969 to 1,033 s each on 16 vCPUs (AMD EPYC)."]}